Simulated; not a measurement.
{"material": "amorphous B₅₄Si₄₆ at 2.346 g/cm³", "family": "covalent amorphous films", "design": {"base": "B", "second": "Si", "second_percent": 46, "third": null, "third_percent": 0, "fourth": null, "fourth_percent": 0, "packing": 99}, "nominal_atomic_percent": {"B": 54.0, "Si": 46.0}, "method": "One cell of this glass, which learned potentials quenched from the melt and DFT then relaxed. One cell's values scatter about the glass's. Springs hindered gas molecules from forming while it was hot, and where there is Si they also hinder any O from bonding to C or H. The density is an input. So fast a quench leaves far more dangling bonds than a real film has, and the composition may really crystallise or unmix. VASP then calculated the cells in r²SCAN+rVV10 at one k-point, without spin. A cell counts as relaxed if no force is over 0.15 eV/Å. A learned potential proposes how the ions follow a strain or a field, and directions in which it slides are pinned. That can leave one cell's modulus a fifth too high. The moduli are Voigt's averages, an upper bound. Neighbours are counted within 0.4 Å of the sum of their covalent radii but not across four-membered rings, and their means are over the atoms other than hydrogen. The mean bond length averages each kind of bond's median, and leaves out bonds to hydrogen. The formation energy is from the elements' crystals and molecules, whose runs had their own cutoff and k-meshes, with no correction. The electrons' responses are plain r²SCAN's. The spectrum is of independent electrons on a finer mesh, with the empty bands raised by HSE06's shift. The index is at 633 nm, from ε∞ in a finite field, with that spectrum's dispersion. A defect's absorption can pull a cell's index below √ε∞.", "check_against_measurements": {"summary": "Against measurements on deposited films, at their measured densities, this method's mean error, and its root-mean-square error in a change, were: Young's modulus 15% high and 31% (9 cases, and 4 with no value); index 31% high and 76% (10 cases, and 7 with no value); dielectric constant κ 4% low and 23% (13 cases, and 1 with no value). Over amorphous materials of all sorts, they were 1% high and 2% for 50 bond lengths, and 1% high and 13% for 53 coordination numbers. The index did no better than predicting no change. No formation energy or thermal conductivity was compared.", "properties": {"Young's modulus": {"bar": "missed, with an error in a change of 31%, against a bar of 22% and 143% for predicting no change", "least_change_taken_as_resolved": "37%"}, "dielectric constant κ": {"bar": "missed, with an error in a change of 23%, against a bar of 15% and 40% for predicting no change", "least_change_taken_as_resolved": "27%"}, "mean bond length": {"bar": "missed, with an error in a change of 2.7% among films, against a bar of 2% and 22% for predicting no change", "least_change_taken_as_resolved": "4%"}, "mean coordination number": {"bar": "missed, with an error in a change of 13% (15% among films), against a bar of 10% and 69% for predicting no change", "least_change_taken_as_resolved": "17%"}}, "failed": {"refractive index": "an error in a change of 76%, against a bar of 3.5% and 18% for predicting no change"}}, "doubts": ["Its gap in r²SCAN is under 0.25 eV on the spectrum's finer mesh, and defect levels often inflate such a cell's ε∞, which here is 15.7."], "atoms_in_the_cell": {"B": 54, "Si": 46}, "density_g_per_cm3": 2.346, "youngs_modulus_gpa": 176.18, "mean_coordination": 5.02, "mean_bond_length_angstrom": 2.035, "formation_energy_ev_per_atom": 0.284, "pressure_gpa": -3.377, "bulk_modulus_gpa": 106.75, "shear_modulus_gpa": 71.914, "electronic_dielectric_constant": 15.676, "hse06_gap_between_levels_at_gamma_ev": 0.701, "failures": [], "structure_from_the_learned_potential": {"cubic_cell_side_angstrom": 10.991, "positions_angstrom": {"B": [[6.095, 1.716, 0.634], [7.672, 4.357, 1.06], [1.071, 1.395, 5.2], [0.579, 6.354, 9.96], [9.944, 6.638, 5.399], [0.087, 0.711, 6.438], [4.771, 2.624, 10.852], [10.47, 4.933, 10.198], [1.604, 4.42, 8.312], [7.469, 2.619, 1.181], [10.088, 1.53, 3.181], [4.335, 8.774, 1.068], [5.946, 8.998, 0.504], [0.358, 8.861, 3.614], [5.677, 8.565, 2.231], [0.573, 7.162, 5.985], [6.664, 3.489, 10.664], [4.943, 5.242, 1.301], [0.229, 2.62, 4.189], [6.551, 6.843, 5.068], [10.444, 8.276, 5.021], [2.517, 6.708, 3.33], [5.743, 9.738, 3.59], [10.081, 6.119, 8.967], [6.539, 5.178, 2.082], [7.25, 8.23, 1.401], [1.226, 4.668, 10.186], [0.224, 5.389, 5.51], [1.173, 8.646, 5.173], [2.148, 8.419, 3.746], [9.603, 4.408, 8.739], [8.822, 0.636, 4.336], [0.193, 3.641, 9.158], [10.652, 5.461, 2.633], [6.4, 5.274, 0.32], [3.982, 3.723, 1.014], [6.296, 4.808, 7.613], [2.244, 7.135, 5.098], [2.095, 5.815, 9.223], [10.807, 2.341, 5.946], [9.94, 5.258, 4.247], [9.387, 1.236, 6.15], [2.085, 5.317, 4.348], [7.211, 3.638, 2.626], [6.292, 2.072, 2.388], [0.524, 4.444, 3.985], [9.813, 10.669, 6.935], [9.496, 2.242, 4.683], [5.208, 5.799, 5.67], [3.044, 8.148, 0.427], [4.705, 5.333, 7.576], [4.653, 2.12, 1.583], [4.961, 4.439, 10.723], [1.45, 5.33, 2.676]], "Si": [[10.455, 9.662, 10.849], [3.201, 0.896, 2.331], [10.894, 4.042, 7.107], [9.545, 7.139, 3.406], [6.976, 6.887, 3.002], [5.084, 3.809, 2.832], [10.069, 10.408, 3.06], [2.955, 1.078, 4.647], [9.431, 2.239, 1.363], [6.787, 10.849, 0.118], [1.078, 7.931, 0.089], [6.755, 8.909, 5.259], [1.752, 10.483, 5.959], [1.985, 4.062, 1.105], [8.59, 9.733, 1.328], [1.115, 1.945, 2.088], [0.774, 7.315, 2.259], [3.957, 4.503, 4.705], [6.016, 10.11, 7.149], [4.226, 8.858, 7.946], [1.004, 1.883, 9.546], [4.162, 2.534, 5.909], [9.344, 9.656, 8.722], [4.654, 8.005, 10.077], [7.842, 1.783, 7.444], [0.77, 6.393, 7.837], [8.201, 6.851, 6.464], [7.62, 3.746, 8.801], [2.864, 10.718, 8.077], [4.088, 5.768, 9.429], [7.001, 7.156, 10.662], [3.687, 9.87, 3.46], [9.02, 9.692, 5.362], [0.502, 10.913, 8.318], [3.818, 6.998, 6.49], [3.425, 1.878, 9.348], [4.047, 6.904, 1.995], [8.569, 7.407, 8.754], [10.987, 0.88, 0.328], [7.417, 10.94, 8.854], [7.1, 4.938, 5.796], [6.074, 1.21, 5.994], [3.408, 3.651, 7.77], [8.422, 3.876, 4.246], [9.686, 4.59, 1.032], [6.755, 0.603, 3.768]]}}, "structure_relaxed_by_dft": {"cubic_cell_side_angstrom": 10.991, "positions_angstrom": {"B": [[6.114, 1.734, 0.641], [7.683, 4.366, 1.075], [1.024, 1.309, 5.163], [0.585, 6.382, 9.967], [9.936, 6.604, 5.43], [0.071, 0.628, 6.352], [4.781, 2.63, 10.851], [10.478, 4.945, 10.18], [1.616, 4.453, 8.3], [7.483, 2.627, 1.21], [10.043, 1.496, 3.181], [4.346, 8.815, 0.978], [5.951, 9.061, 0.522], [0.342, 8.879, 3.668], [5.671, 8.574, 2.234], [0.562, 7.138, 6.008], [6.669, 3.466, 10.69], [4.943, 5.273, 1.292], [0.204, 2.597, 4.184], [6.558, 6.862, 5.072], [10.424, 8.256, 5.045], [2.502, 6.699, 3.301], [5.707, 9.732, 3.598], [10.089, 6.136, 8.96], [6.549, 5.196, 2.081], [7.234, 8.233, 1.371], [1.246, 4.693, 10.161], [0.261, 5.363, 5.495], [1.174, 8.593, 5.216], [2.109, 8.422, 3.729], [9.648, 4.414, 8.713], [8.764, 0.648, 4.358], [0.212, 3.646, 9.134], [10.631, 5.4, 2.627], [6.42, 5.269, 0.317], [3.98, 3.736, 0.99], [6.394, 4.83, 7.732], [2.22, 7.089, 5.104], [2.121, 5.86, 9.201], [10.8, 2.314, 5.947], [9.936, 5.226, 4.26], [9.359, 1.245, 6.136], [2.062, 5.308, 4.342], [7.206, 3.647, 2.634], [6.29, 2.084, 2.407], [0.531, 4.41, 3.972], [9.764, 10.653, 6.917], [9.466, 2.24, 4.701], [5.173, 5.82, 5.51], [3.033, 8.166, 0.46], [4.796, 5.306, 7.559], [4.662, 2.128, 1.588], [4.981, 4.441, 10.712], [1.43, 5.31, 2.636]], "Si": [[10.459, 9.672, 10.908], [3.226, 0.876, 2.321], [10.947, 4.019, 7.07], [9.525, 7.079, 3.415], [7.036, 6.906, 2.999], [5.097, 3.829, 2.792], [10.039, 10.423, 3.095], [2.939, 1.12, 4.626], [9.428, 2.203, 1.353], [6.811, 10.882, 0.131], [1.079, 7.941, 0.11], [6.7, 8.931, 5.279], [1.835, 10.445, 5.942], [1.993, 4.067, 1.064], [8.569, 9.744, 1.354], [1.163, 1.928, 2.0], [0.751, 7.278, 2.268], [3.945, 4.478, 4.646], [6.003, 10.154, 7.165], [4.237, 8.851, 7.929], [1.0, 1.861, 9.474], [4.14, 2.554, 5.923], [9.376, 9.677, 8.755], [4.706, 7.984, 10.052], [7.838, 1.808, 7.463], [0.79, 6.449, 7.881], [8.172, 6.82, 6.509], [7.666, 3.735, 8.847], [2.874, 10.688, 8.112], [4.109, 5.771, 9.408], [6.993, 7.135, 10.638], [3.639, 9.914, 3.607], [8.971, 9.659, 5.368], [0.502, 10.926, 8.23], [3.853, 6.973, 6.466], [3.421, 1.854, 9.342], [4.063, 6.951, 1.977], [8.585, 7.434, 8.783], [0.006, 0.901, 0.288], [7.44, 10.951, 8.86], [7.007, 4.951, 5.799], [6.056, 1.261, 6.009], [3.41, 3.652, 7.797], [8.387, 3.873, 4.265], [9.691, 4.565, 0.997], [6.716, 0.611, 3.781]]}}, "run_times": ["melt and quenches on learned NEPs in LAMMPS, and an anneal on PET-MAD-S 1.6, 6 runs (100 atoms): 3,920 to 4,036 s each on 4 vCPUs (AMD EPYC).", "r²SCAN+rVV10 relaxation in VASP, 6 runs (100 atoms): 272 to 557 s each on 16 vCPUs (AMD EPYC, Intel Xeon).", "r²SCAN response to a field in VASP, 2 runs (100 atoms): 1,123 to 1,375 s each on 16 vCPUs (AMD EPYC).", "r²SCAN+rVV10 force constants in VASP, 2 runs (100 atoms): 297 to 467 s each on 16 vCPUs (AMD EPYC, Intel Xeon).", "r²SCAN+rVV10 elastic constants in VASP, 6 runs (100 atoms): 546 to 952 s each on 16 vCPUs (AMD EPYC, Intel Xeon).", "HSE06 levels in VASP, 4 runs (100 atoms): 41 to 59 s each on 16 vCPUs (AMD EPYC, Intel Xeon).", "r²SCAN optical spectrum in VASP, 4 runs (100 atoms): 117 to 233 s each on 16 vCPUs (AMD EPYC, Intel Xeon).", "r²SCAN response to a field in VASP, with no result, 2 runs: 50 to 1,450 s each on 16 vCPUs (AMD EPYC)."]}